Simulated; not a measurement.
{"formula": "La3CuSiSe7", "space_group": "P6_3", "property": "point defect", "of": {"defect": "Al on Si's site"}, "method": {"name": "r²SCAN+rVV10 supercell at one k-point, searched from several starting structures in PBEsol, corrected for its size, and set against HSE06's band edges", "program": "VASP 6.6.1, with our DFT code for the band edges and the permittivity, and pydefect 0.10.1 for the correction", "known_error": "Twenty-four acceptors' levels were 0.26 eV from measured ones on average, and mostly too deep; formation energies were 0.5 eV off for Schottky and Frenkel pairs, nearly all in halides, and a like calculation of neutral oxygen vacancies was 0.8 eV off."}, "notes": ["Charges from +1 to −1 were calculated, in a supercell of 48 atoms whose images lie 10.7 Å apart. There, at one mean-value k-point, away from Γ, VASP relaxed ten defect structures with PBEsol, and then, with r²SCAN+rVV10, the best at each charge that the defect held. A relaxation stops, often at its first step in the second functional, once it is predicted to gain under 4 meV more in the first or 8 meV in the second, and that gain is counted. One that runs out of steps may have up to 50 meV left. The size correction (after Kumagai and Oba) uses a static permittivity of 14.6 to 15.7 by axis.", "Only the nearest neighbours are listed, so longer bonds may be left out.", "The remaining notes are on the crystal's structure and ground state.", "r²SCAN+rVV10 puts Cu's and Ag's filled d levels too high, so such a compound's gap is typically 0.6 to 1.1 eV too narrow, and can close."], "caution": "Some of these results are doubtful; see the notes after them.", "values": {"host_band_gap_eV": 2.27, "stable_charges": [0, -1], "transition_levels": [{"charges": "0/-1", "above_valence_band_eV": 0.06, "below_conduction_band_eV": 2.21, "kind": "shallow acceptor"}], "formation_energy_with_fermi_level_at_valence_band_top_eV": {"+1": 0.89, "0": 0.53, "-1": 0.59}, "formation_energy_with_fermi_level_in_mid_gap_eV": -0.55, "growth_for_these_energies": {"favours_the_defect": "most", "chemical_potentials_from_elements_at_0_K_eV": {"Al": -1.97, "Si": -1.46}, "in_equilibrium_with": ["solid LaCuSe₂ from the Materials Project", "solid La₁₀Se₁₉ from the Materials Project", "solid CuAlSe₂ from the Materials Project", "solid La₉Al₅Se₂₁ from the Materials Project"]}}, "structure": {"cell": {"a": 10.713, "c": 6.099}, "sites": [["La", "6c", 0.1281, 0.3565, 0], ["Cu", "2a", 0, 0, 0.4748], ["Si", "2b", "1/3", "2/3", 0.5874], ["Se", "2b", "1/3", "2/3", 0.2191], ["Se", "6c", 0.0899, 0.2516, 0.4855], ["Se", "6c", 0.1079, 0.5837, 0.7292]], "relaxed_in": "r²SCAN+rVV10", "starting_structure": "a calculated one from the Materials Project"}, "ground_state": {"method": "r²SCAN+rVV10", "program": "our DFT code", "energy_above_hull_meV_per_atom": 0, "magnetic_order": "none"}, "notes_on_the_results": {"notes": ["Aligned by the mean electrostatic potential, HSE06's valence-band top lies 0.35 eV below r²SCAN+rVV10's, and its conduction-band bottom 0.16 eV above r²SCAN+rVV10's, whose gap is 1.77 eV with the supercell's settings. Unless it is said below, a deep level stays put while those edges move, so its depth changes by that edge's shift.", "The level (0/−1) is shallow: no deeper state of its hole was found by a search that began in PBEsol, and a hydrogen-like model with a calculated band mass of 1 free-electron masses binds it by roughly 0.062 eV. No positive state was found to be stable in the gap (though the crossing (+1/−1) lies only 0.15 eV inside the valence band).", "At a charge of −1, it has 4 Se at 2.33 to 2.39 Å, where Si had 4 Se at 2.25 to 2.29 Å.", "At a charge of +1 it or the atoms near it can rearrange, but the best such structure that was found misses being stable by 0.36 eV where it comes nearest: it has 4 Se at 2.29 to 2.55 Å, where Si had 4 Se at 2.25 to 2.29 Å, and lies 0.4 Å off the site, and one Se atom has moved 1.1 Å off its site, and two Se have formed a bond of 2.51 Å.", "Much of the conduction-band bottom lies on La, whose 4f levels r²SCAN+rVV10 misplaces, so the defect's levels are less sure than usual.", "With the Fermi level less than 1.68 eV below the conduction-band bottom its energy is below zero, so it would form until it had pushed the Fermi level back."]}, "run_times": {"this_property": ["Our DFT code, r²SCAN single point (24 atoms, 36 k-points): 43 s on 4 vCPUs (AMD EPYC).", "Our DFT code, r²SCAN single point (24 atoms, 96 k-points): 17 s on 16 vCPUs (AMD EPYC).", "Our DFT code, r²SCAN single point with band energies, 2 runs (24 atoms, 36 k-points): 35 s (bands at 37 k-points) and 36 s (bands at 27 k-points) on 16 vCPUs (AMD EPYC).", "Our DFT code, HSE06 single point with band energies (24 atoms, 36 k-points, bands at 3 k-points): 6.8 min on 32 vCPUs (AMD EPYC).", "Our DFT code, r²SCAN single point with band energies (24 atoms, 45 k-points, bands at 4 k-points): 44 s on 4 vCPUs (AMD EPYC).", "Our DFT code, r²SCAN DFPT Γ-point phonons, permittivity and Born charges with their ground state (24 atoms, 45 k-points, further k-points of its own for the field's response): 3.4 min on 16 vCPUs (AMD EPYC).", "pydefect, finite-size charge corrections, 11 runs: 2 to 3 s each on 4 vCPUs (AMD EPYC), summing to 24 s.", "Its runs, timed or not, include those on the perfect crystal, and any on an element, but not those behind its hull of competing phases."]}}